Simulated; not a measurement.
{"formula": "VO2", "space_group": "C2/c", "property": "a calculation that gave no result", "of": {"calculation": "magnetocrystalline anisotropy", "settings": {"functional": "r2SCAN", "self-consistent": false}}, "method": {"name": "magnetocrystalline anisotropy, for the crystal as relaxed in r²SCAN+U (U = 1 eV on V)", "program": "dft"}, "notes": ["The remaining notes are on the crystal's structure and ground state.", "r²SCAN+U can choose the wrong magnetic order, or give one to a crystal that really has none.", "A U can give moments to a compound with one d electron that really has none, as it does the metal SrVO₃, and VO₂, whose ions really pair."], "caution": "The crystal's structure or ground state is in some doubt; see the notes after the results.", "structure": {"cell": {"a": 5.517, "b": 8.229, "c": 8.998, "beta": 94.74}, "sites": [["V", "4e", 0, 0.2476, 0.25], ["V", "8f", 0.2442, 0.0624, 0.485], ["O", "8f", 0.0698, 0.0801, 0.1107], ["O", "8f", 0.0889, 0.4232, 0.1098], ["O", "8f", 0.2085, 0.2397, 0.6355]], "relaxed_in": "r²SCAN+U (U = 1 eV on V)", "starting_structure": "a calculated one from the Alexandria database"}, "ground_state": {"method": "r²SCAN+U", "program": "dft", "energy_above_hull_meV_per_atom": 66, "magnetic_order": "ferromagnetic"}, "notes_on_the_results": {"notes": ["The anisotropy is not settled, since second variation couldn't be solved, and self-consistent runs alone aren't made for an order of so low a symmetry. The finest k-mesh has 75 points, with a smearing of 0.05 eV.", "The remaining notes are on the crystal's structure and ground state.", "The crystal's relaxation began in space group P1 with 18 atoms in the primitive cell, and ended within 0.03 Å of the higher symmetry of space group C2/c.", "The crystal lies 66 meV per atom above another structure of this formula, one from our own calculations in space group P2_1/c.", "Another structure of this formula, a measured one (COD 3000344) in space group P2_1/c, lies 57 meV per atom below the crystal."]}, "run_times": {"this_calculation": ["r²SCAN single point with force-theorem magnetic anisotropy, stopped by an error (18 atoms, 75 k-points, spin-polarised): 42 s on 16 vCPUs (AMD EPYC).", "r²SCAN single point (18 atoms, 75 k-points, spin-polarised): 19 s on 16 vCPUs (AMD EPYC).", "pymatgen, Ewald sums of magnetic dipoles: 2 s on 4 vCPUs (AMD EPYC).", "Together these used 16 vCPU-minutes."]}}